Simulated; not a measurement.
{"formula": "C13H17NO4S", "space_group": "P2_1", "property": "electric field gradients and quadrupole couplings", "method": {"name": "r²SCAN+rVV10", "program": "dft", "known_error": "In our tests on 74 crystals, 83 quadrupole couplings of various elements lay typically 10% from the measured ones, and within 25% four times in five, though small ones can be far off."}, "notes": ["The gradients are for atoms at rest. Vzz is the tensor's principal value of largest size. A coupling is the size of eQVzz/h, for the isotope's tabulated quadrupole moment Q (Stone, IAEA, INDC(NDS)-0833, 2021). A site's number counts its element's sites in the structure's order.", "Our tests had no ²H, and no ¹⁴N in a molecule. Where water or a CH₃, NH₃ or NH₄ group turns, a measured coupling is an average, and can be far smaller.", "The remaining notes are on the crystal's structure and ground state.", "In a crystal of molecules, the gap in r²SCAN+rVV10 was typically 35 to 45% narrower than by G₀W₀ in our tests."], "caution": "Some of these results are doubtful; see the notes after them.", "values": {"sites": {"C1": {"Vzz_1e21_V_per_m2": -3.69, "asymmetry": 0.26}, "C2": {"Vzz_1e21_V_per_m2": 1.95, "asymmetry": 0.29}, "C3": {"Vzz_1e21_V_per_m2": 1.93, "asymmetry": 0.38}, "C4": {"Vzz_1e21_V_per_m2": 5.3, "asymmetry": 0.09}, "C5": {"Vzz_1e21_V_per_m2": -0.76, "asymmetry": 0.99}, "C6": {"Vzz_1e21_V_per_m2": 4.69, "asymmetry": 0.07}, "C7": {"Vzz_1e21_V_per_m2": 3.23, "asymmetry": 0.09}, "C8": {"Vzz_1e21_V_per_m2": 3.17, "asymmetry": 0.04}, "C9": {"Vzz_1e21_V_per_m2": 1.95, "asymmetry": 0.15}, "C10": {"Vzz_1e21_V_per_m2": 1.84, "asymmetry": 0.17}, "C11": {"Vzz_1e21_V_per_m2": 1.84, "asymmetry": 0.74}, "C12": {"Vzz_1e21_V_per_m2": 3.5, "asymmetry": 0.97}, "C13": {"Vzz_1e21_V_per_m2": 0.78, "asymmetry": 0.57}, "H1": {"Vzz_1e21_V_per_m2": 2.96, "asymmetry": 0.08, "isotope": "2H", "quadrupole_coupling_size_MHz": 0.204, "highest_NQR_line_MHz": 0.157}, "H2": {"Vzz_1e21_V_per_m2": 2.71, "asymmetry": 0.09, "isotope": "2H", "quadrupole_coupling_size_MHz": 0.187, "highest_NQR_line_MHz": 0.145}, "H3": {"Vzz_1e21_V_per_m2": 2.87, "asymmetry": 0.08, "isotope": "2H", "quadrupole_coupling_size_MHz": 0.198, "highest_NQR_line_MHz": 0.153}, "H4": {"Vzz_1e21_V_per_m2": 2.73, "asymmetry": 0.04, "isotope": "2H", "quadrupole_coupling_size_MHz": 0.189, "highest_NQR_line_MHz": 0.143}, "H5": {"Vzz_1e21_V_per_m2": 2.77, "asymmetry": 0.04, "isotope": "2H", "quadrupole_coupling_size_MHz": 0.191, "highest_NQR_line_MHz": 0.146}, "H6": {"Vzz_1e21_V_per_m2": 2.66, "asymmetry": 0.08, "isotope": "2H", "quadrupole_coupling_size_MHz": 0.184, "highest_NQR_line_MHz": 0.142}, "H7": {"Vzz_1e21_V_per_m2": 2.8, "asymmetry": 0.09, "isotope": "2H", "quadrupole_coupling_size_MHz": 0.193, "highest_NQR_line_MHz": 0.149}, "H8": {"Vzz_1e21_V_per_m2": 2.68, "asymmetry": 0.08, "isotope": "2H", "quadrupole_coupling_size_MHz": 0.185, "highest_NQR_line_MHz": 0.142}, "H9": {"Vzz_1e21_V_per_m2": 2.74, "asymmetry": 0.07, "isotope": "2H", "quadrupole_coupling_size_MHz": 0.189, "highest_NQR_line_MHz": 0.145}, "H10": {"Vzz_1e21_V_per_m2": 3.12, "asymmetry": 0.21, "isotope": "2H", "quadrupole_coupling_size_MHz": 0.216, "highest_NQR_line_MHz": 0.173}, "H11": {"Vzz_1e21_V_per_m2": 2.84, "asymmetry": 0.05, "isotope": "2H", "quadrupole_coupling_size_MHz": 0.196, "highest_NQR_line_MHz": 0.15}, "H12": {"Vzz_1e21_V_per_m2": 2.89, "asymmetry": 0.06, "isotope": "2H", "quadrupole_coupling_size_MHz": 0.2, "highest_NQR_line_MHz": 0.153}, "H13": {"Vzz_1e21_V_per_m2": 2.78, "asymmetry": 0.1, "isotope": "2H", "quadrupole_coupling_size_MHz": 0.192, "highest_NQR_line_MHz": 0.148}, "H14": {"Vzz_1e21_V_per_m2": 2.79, "asymmetry": 0.03, "isotope": "2H", "quadrupole_coupling_size_MHz": 0.193, "highest_NQR_line_MHz": 0.146}, "H15": {"Vzz_1e21_V_per_m2": 2.75, "asymmetry": 0.09, "isotope": "2H", "quadrupole_coupling_size_MHz": 0.19, "highest_NQR_line_MHz": 0.147}, "H16": {"Vzz_1e21_V_per_m2": 2.85, "asymmetry": 0.04, "isotope": "2H", "quadrupole_coupling_size_MHz": 0.197, "highest_NQR_line_MHz": 0.15}, "H17": {"Vzz_1e21_V_per_m2": 2.77, "asymmetry": 0.04, "isotope": "2H", "quadrupole_coupling_size_MHz": 0.191, "highest_NQR_line_MHz": 0.145}, "O1": {"Vzz_1e21_V_per_m2": 16.8, "asymmetry": 0.89, "isotope": "17O", "quadrupole_coupling_size_MHz": 10.4, "highest_NQR_line_MHz": 2.8}, "O2": {"Vzz_1e21_V_per_m2": 17.2, "asymmetry": 0.82, "isotope": "17O", "quadrupole_coupling_size_MHz": 10.7, "highest_NQR_line_MHz": 2.9}, "O3": {"Vzz_1e21_V_per_m2": 12.0, "asymmetry": 0.1, "isotope": "17O", "quadrupole_coupling_size_MHz": 7.41, "highest_NQR_line_MHz": 2.22}, "O4": {"Vzz_1e21_V_per_m2": 11.7, "asymmetry": 0.18, "isotope": "17O", "quadrupole_coupling_size_MHz": 7.22, "highest_NQR_line_MHz": 2.15}, "N": {"Vzz_1e21_V_per_m2": -10.8, "asymmetry": 0.33, "Vzz_axis": "at 75° to the line to its nearest atom, an H", "isotope": "14N", "quadrupole_coupling_size_MHz": 5.32, "highest_NQR_line_MHz": 4.43}, "S": {"Vzz_1e21_V_per_m2": 6.24, "asymmetry": 0.68, "isotope": "33S", "quadrupole_coupling_size_MHz": 10.5, "highest_NQR_line_MHz": 5.63}}}, "structure": {"cell": {"a": 8.61, "b": 8.773, "c": 9.468, "beta": 115.36}, "sites": [["C", "2a", 0.0218, 0.0038, 0.1223], ["C", "2a", 0.0962, 0.9606, 0.0235], ["C", "2a", 0.1249, 0.057, 0.2726], ["C", "2a", 0.1324, 0.6403, 0.3889], ["C", "2a", 0.1498, 0.4766, 0.4435], ["C", "2a", 0.2551, 0.4135, 0.0578], ["C", "2a", 0.2739, 0.9669, 0.0783], ["C", "2a", 0.3021, 0.0591, 0.326], ["C", "2a", 0.3281, 0.4251, 0.5544], ["C", "2a", 0.3528, 0.3432, 0.7024], ["C", "2a", 0.3794, 0.0123, 0.2303], ["C", "2a", 0.4296, 0.5, 0.7112], ["C", "2a", 0.4623, 0.2032, 0.7585], ["H", "2a", 0.0194, 0.9186, 0.9067], ["H", "2a", 0.0105, 0.6588, 0.2872], ["H", "2a", 0.0657, 0.0919, 0.3482], ["H", "2a", 0.0592, 0.4592, 0.4946], ["H", "2a", 0.1039, 0.4021, 0.3411], ["H", "2a", 0.2056, 0.2983, 0.0548], ["H", "2a", 0.2386, 0.3435, 0.7243], ["H", "2a", 0.2376, 0.6795, 0.3625], ["H", "2a", 0.2632, 0.4732, 0.1619], ["H", "2a", 0.2688, 0.5886, 0.8108], ["H", "2a", 0.33, 0.9314, 0.0008], ["H", "2a", 0.3818, 0.0949, 0.4448], ["H", "2a", 0.3828, 0.4082, 0.0608], ["H", "2a", 0.388, 0.1016, 0.7037], ["H", "2a", 0.4078, 0.3853, 0.4989], ["H", "2a", 0.4272, 0.7089, 0.2691], ["H", "2a", 0.5108, 0.1893, 0.8851], ["O", "2a", 0.121, 0.7425, 0.5061], ["O", "2a", 0.1507, 0.4954, 0.9186], ["O", "2a", 0.2334, 0.8808, 0.7438], ["O", "2a", 0.4248, 0.8163, 0.6159], ["N", "2a", 0.3488, 0.6208, 0.7618], ["S", "2a", 0.2911, 0.776, 0.6607]], "relaxed_in": "r²SCAN+rVV10", "starting_structure": "a measured one from the Crystallography Open Database"}, "ground_state": {"method": "r²SCAN+rVV10", "program": "dft", "energy_above_hull_meV_per_atom": 227, "magnetic_order": "none"}, "notes_on_the_results": {"notes": ["By Löwdin's projections, N's p orbital along the axis of Vzz holds 1.76 electrons, and the two across it 1.24 each on average. These counts move charge from anions to cations, so they compare only between sites with like neighbours, and to about 0.03 electron. In our tests such counts followed large changes of a gradient, but not always those of about 10%.", "Where the asymmetry is near 1, Vzz's sign and axis say little.", "The remaining notes are on the crystal's structure and ground state.", "Its volume ends 5% smaller than in the measured structure from which it began. The calculation leaves out thermal and zero-point expansion."]}, "run_times": {"this_property": ["r²SCAN+rVV10 single point with electric field gradients (72 atoms, 72 k-points): 35 s on 16 vCPUs (AMD EPYC).", "r²SCAN+rVV10 single point (72 atoms, 72 k-points): 48 s on 16 vCPUs (AMD EPYC).", "Together these used 22 vCPU-minutes."]}}